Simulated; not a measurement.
{"defect": "a vacancy of O", "place": "3.8 Å into the β-Ga₂O₃ from interface 2, β-Ga₂O₃(-201) over amorphous SiO₂", "stack": "amorphous SiO₂ on β-Ga₂O₃(-201)", "series": ["the O vacancy in a stack of amorphous SiO₂ on β-Ga₂O₃(-201), by its depth at interface 2, β-Ga₂O₃(-201) over amorphous SiO₂"], "model": "The clean cell has 249 atoms and is 10.6 × 10.6 Å in the plane. It repeats 14 Å of β-Ga₂O₃ and 13 Å of amorphous SiO₂, with no vacuum. The periodic stack has 14 Å of β-Ga₂O₃(-201), at its own lattice, and 13 Å of amorphous SiO₂, with two abrupt interfaces and no hydrogen. The glass was melted and quenched between the crystal's faces, with springs to keep the crystal whole, on the learned potential NEP89, and then annealed on the learned potential PET-MAD, while a restraint kept the layers from polarising along the normal. This one was chosen from 8 that r²SCAN relaxed, by their energies, gaps, built-in fields and odd coordinations. r²SCAN aged it by keeping whichever of 210 local disturbances lowered it, and relaxed its atoms and its period. In r²SCAN its highest filled orbital is a tail state, mostly on one O atom. It is one model of many possible local structures. In HSE06 the clean stack has filled states on O up to 0.4 eV over the crystal's valence edge, which can take a hole from a defect.", "method": "Plane-wave PAW DFT in our DFT code, with waves that fade out about a cutoff of 510 eV and end at 561, the one k-point (¼, ¼, ¼) and 0.01 eV of Gaussian smearing. The meta-GGA r²SCAN and the screened hybrid HSE06 each relaxed all the atoms, at a fixed lattice. The learned potential PET-MAD, which knows no charge, relaxed 52 starts near this site and proposed 20 forms. Rough neutral single points, and then the relaxed states' orbitals, suggested which charges could be stable with the Fermi level between about -0.3 and 4.4 eV on HSE06's scale below. No charge past ±4 was tried, nor past ±2 in a cell that differs from the clean one only by an O atom or an added H. r²SCAN relaxed the likeliest forms, and some that were built by rule, with the charge +2, +1 or 0. In each charge that it held, it also relaxed any new form among the lowest two that another learned potential found from those forms and 32 or more distortions. That search had two rounds, whose starts and forms are counted together, repeats included. The second had more and other distortions, and handed up to twice as many forms to r²SCAN. HSE06 relaxed the lowest of them and further starts, with the charge +2, +1 or 0. Each charge's lowest state was then solved again, in every functional, with a free spin and a search for lower electronic states. A charge counts only if it stays at the defect. Its periodic images are removed by this study's own solution of Komsa and Pasquarello's model, with a Gaussian charge and a fitted dipole between layers of calculated permittivity, lined up at the far atoms. As a check, HSE06 relaxed each state again in a cell of twice the area, without that search. A layer's band edges are calculated apart, in the same functional on a k-mesh, and lined up by the potential at its inner atoms. They are the bulk material's, and lack a thin layer's confinement, though a monolayer's are those of the lone sheet. A crystal's have r²SCAN's shift from spin–orbit coupling, which nothing else has, and a glass's lie in the tails of its bands. No energy has vibrations or temperature.", "known_errors": "Against 10 measured levels of dangling bonds at Si and SiC under SiO₂, HSE06 was 0.58 eV off on average (28% of the gap). That failed our check, as it did no better between like cases than predicting no change. On Si its +1/0 levels were on average 0.31 eV too low (28%), and its 0/−1 levels 0.13 eV too high (12%). On SiC those of a C adatom over a second-layer C, which may not be the measured centre, were 2.01 eV too high (62%). Against 46 measured levels of main-group defects in bulk crystals, placed in the middle of such stacks' channels, HSE06 gave a value for 43, and was 0.13 eV off on average (7% of the gap). That missed our marks, but beat predicting no change between like cases. Against 24 measured levels of transition metals placed likewise, HSE06 was 0.18 eV off on average (13% of the gap). That passed our check. Against 9 measured levels in insulators, which are less surely assigned, HSE06 gave a value for 7, and was 0.54 eV off on average (8% of the insulator's calculated gap), mostly too low. That missed our marks, but beat predicting no change between like cases. Against 36 measured valence offsets at insulators, HSE06 was 0.73 eV off on average (36% of their size), mostly too low. That missed our marks, but beat predicting no change between like cases. HSE06's isotropic hyperfine couplings were a median of 22% from 9 measured ones. That missed our marks, but beat predicting no change between like cases. This stack's HSE06 barrier for holes from β-Ga₂O₃ into amorphous SiO₂, as a mean over its interfaces, is 0.39 eV (39%) under the median of 3 laboratories' measurements, which span 0.8 eV. A 4×4 k-mesh moved r²SCAN's formation energies of seven defects by up to 0.03 eV (about 1%) in a stack on Si that is 12 Å wide, and a Si vacancy's by 0.18 eV (about 5%) in one of 11 Å. The search for forms had one round unless the method says two, and it can miss a lower one, above all in a glass. After one round, a harder search put some charge over 0.1 eV lower in r²SCAN in 18 of 70 random defects, by 0.55 eV on average (19% of those formation energies) and up to 1.3. After two, a third round did so in 8 of 50 others, by 0.47 eV on average (23% of those formation energies) and up to 1.0. A state with fewer than two unpaired electrons had our DFT code's light search for lower electronic states, and its standard one lowered none of 180 such states. In 139 defects, VASP's r²SCAN levels on the same structures differed by 0.02 eV on average (0.8% of the first layer's HSE06 gap).", "conventions": "Edges, levels and orbitals count from each functional's own valence edge of β-Ga₂O₃, where that layer comes nearest to the defect. A formation energy has the Fermi level there, and exchanges atoms with O₂ molecules. Atoms keep their numbers in the clean stack. The near atoms' places count from the defect's centre, with z across the layers. Each is at its periodic image nearest that, so a bond may cross the cell's edge. An IAO charge is an atom's charge in our DFT code's intrinsic atomic orbitals. A distortion includes any shift of whole layers against each other, which so small a cell can exaggerate.", "the_site_in_the_clean_stack_in_HSE06": {"atoms": [{"atom": "O96", "bonds_angstrom": ["Ga 1.819", "Ga 1.835", "Ga 1.890"], "bond_angles_degrees": [110.9, 120.4, 124.2], "iao_charge": -0.77}], "distances_between_its_neighbours_angstrom": [3.01, 3.22, 3.29]}, "band_edges_eV": {"HSE06": {"β-Ga₂O₃": {"valence": 0.0, "conduction": 4.19}, "amorphous SiO₂": {"valence": -0.39, "conduction": 7.08}}, "HISS": {"β-Ga₂O₃": {"valence": 0.0, "conduction": 5.35}, "amorphous SiO₂": {"valence": -0.4, "conduction": 8.15}}, "TASK": {"β-Ga₂O₃": {"valence": 0.0, "conduction": 4.22}, "amorphous SiO₂": {"valence": -0.45, "conduction": 8.05}}, "r²SCAN": {"β-Ga₂O₃": {"valence": 0.0, "conduction": 3.02}, "amorphous SiO₂": {"valence": -0.36, "conduction": 6.0}}, "G₀W₀ from HSE06, in the bulk crystal, on HSE06's scale, with no like correction to the defect's levels": {"known_error": "G₀W₀'s edges aren't shown to be better than the hybrids'. It has no vertex terms or vibrations, its gap of Si is 1.41 eV, or 26% over the 1.12 measured at room temperature, and a start from r²SCAN made seven crystals' gaps 6 to 15% narrower.", "β-Ga₂O₃": {"valence": -1.09, "conduction": 4.38}}}, "lowest held charges as the Fermi level rises through the gap of β-Ga₂O₃": {"HSE06": ["+2", "0"], "HISS": ["+2", "0"], "TASK": ["+2", "0"], "r²SCAN": ["+2", "0"]}, "charge_transition_levels": [{"charges": "+2/+1", "eV": {"HSE06": 3.06, "HISS": 3.79, "TASK": 2.42, "r²SCAN": 2.09}, "against β-Ga₂O₃": {"in the gap": ["HSE06", "HISS", "TASK", "r²SCAN"]}, "in_HSE06": {"both_charges_can_be_the_lowest": false, "mass_weighted_distortion_angstrom_root_u": 9.3, "note": "The two charges differ in their bonds, so the distortion and any relaxation energy include that rebonding, which may have a barrier.", "from the edges of β-Ga₂O₃, eV": {"over_valence": 3.06, "under_conduction": 1.13}, "from the edges of amorphous SiO₂, eV": {"over_valence": 3.45, "under_conduction": 4.02}, "at the fixed atoms of charge +1": {"vertical_level_eV": 0.87, "relaxation_energy_eV": 2.19}, "eV in a cell of twice the area": 3.07}}, {"charges": "+2/0", "eV": {"HSE06": 2.69, "HISS": 3.39, "TASK": 2.03, "r²SCAN": 1.79}, "against β-Ga₂O₃": {"in the gap": ["HSE06", "HISS", "TASK", "r²SCAN"]}, "in_HSE06": {"both_charges_can_be_the_lowest": true, "mass_weighted_distortion_angstrom_root_u": 12.2, "note": "The two charges differ in their bonds, so the distortion and any relaxation energy include that rebonding, which may have a barrier.", "from the edges of β-Ga₂O₃, eV": {"over_valence": 2.69, "under_conduction": 1.51}, "from the edges of amorphous SiO₂, eV": {"over_valence": 3.08, "under_conduction": 4.4}, "eV in a cell of twice the area": 2.69}}, {"charges": "+1/0", "eV": {"HSE06": 2.31, "HISS": 3.0, "TASK": 1.64, "r²SCAN": 1.48}, "against β-Ga₂O₃": {"in the gap": ["HSE06", "HISS", "TASK", "r²SCAN"]}, "in_HSE06": {"both_charges_can_be_the_lowest": false, "mass_weighted_distortion_angstrom_root_u": 3.8, "note": "The two charges differ in their bonds, so the distortion and any relaxation energy include that rebonding, which may have a barrier.", "from the edges of β-Ga₂O₃, eV": {"over_valence": 2.31, "under_conduction": 1.88}, "from the edges of amorphous SiO₂, eV": {"over_valence": 2.7, "under_conduction": 4.77}, "at the fixed atoms of charge +1": {"vertical_level_eV": 3.73, "relaxation_energy_eV": 1.42}, "at the fixed atoms of charge 0": {"vertical_level_eV": 0.99, "relaxation_energy_eV": 1.32}, "eV in a cell of twice the area": 2.31}}], "U = E(q+1) + E(q−1) − 2E(q), in eV, by q": {"+1": {"HSE06": -0.75, "HISS": -0.79, "TASK": -0.77, "r²SCAN": -0.61}}, "charge_states": [{"charge": "+2", "formation_energy_eV": {"HSE06": -1.37, "HISS": -2.34, "r²SCAN": 0.62}, "in_HSE06": {"net_spin_moment_mu_B": 0, "atoms": [{"atom": "Ga19", "bonds_angstrom": {"O109": 1.767, "O65": 1.797, "O99": 1.859, "O76": 2.03}, "bond_angles_degrees": [88.4, 102.3, 102.5, 105.0, 117.4, 141.5], "iao_charge": 1.13, "iao_charge_in_the_clean_stack": 1.14}, {"atom": "Ga20", "bonds_angstrom": {"O107": 1.802, "O98": 1.838, "O67": 1.858, "O134": 1.993}, "bond_angles_degrees": [81.5, 96.9, 101.2, 113.6, 119.0, 137.9], "iao_charge": 1.15, "iao_charge_in_the_clean_stack": 1.14}, {"atom": "Ga10", "bonds_angstrom": {"O134": 1.822, "O117": 1.884, "O140": 1.887, "O126": 1.964}, "bond_angles_degrees": [85.6, 91.1, 100.0, 101.3, 130.9, 137.6], "iao_charge": 1.14, "iao_charge_in_the_clean_stack": 1.12}, {"atom": "Ga6", "bonds_angstrom": {"O98": 1.879, "O111": 1.889, "O122": 1.916, "O133": 1.969, "O119": 2.029}, "iao_charge": 1.13, "iao_charge_in_the_clean_stack": 1.11}, {"atom": "O134", "bonds_angstrom": {"Ga10": 1.822, "Ga5": 1.939, "Ga20": 1.993}, "bond_angles_degrees": [105.5, 120.5, 131.4], "iao_charge": -0.74, "iao_charge_in_the_clean_stack": -0.79}], "distances_across_the_defect_angstrom": {"Ga20–Ga10": 3.48, "Ga19–Ga20": 3.63, "Ga19–Ga10": 4.13}, "new_bonds_angstrom": {"Ga19–O76": 2.03, "Ga20–O134": 1.99}, "broken_bonds_angstrom": {"Ga6–O134": 2.59}, "largest_move_of_a_host_atom_angstrom": {"within 5 Å": 1.04, "beyond": 0.2}, "included_correction_for_periodic_images_eV": 0.17, "near_atoms_angstrom": {"O134": [-0.84, -0.61, -1.31], "Ga20": [-0.59, -1.75, 0.3], "Ga10": [-0.88, 1.2, -1.51], "O85": [-1.29, 1.14, 1.86], "Ga19": [2.39, 0.25, 0.83], "O67": [-0.69, -1.58, 2.15], "O65": [1.42, 0.45, 2.33], "O117": [-0.56, 2.72, -0.44], "O109": [2.64, -0.88, -0.51], "O140": [0.75, 1.46, -2.43], "O107": [0.64, -2.86, -0.41], "O99": [2.29, 1.89, -0.04], "O119": [-2.94, 0.72, -0.4], "O98": [-2.32, -2.22, -0.1], "Ga35": [-0.33, 0.11, 3.24], "Ga25": [-0.82, 2.87, 1.45], "Ga5": [-0.46, -1.76, -2.83], "Ga21": [-3.05, 0.78, 1.48], "Ga6": [-3.38, -1.1, -1.18], "O126": [-2.09, 2.36, -2.53], "O76": [4.02, -0.09, 2.0], "O122": [-3.68, 0.02, -2.7], "O111": [-5.08, -1.21, -0.37], "O133": [-3.9, -2.65, -2.27]}}, "change of HSE06's formation energy in a cell of twice the area, eV": 0.0, "higher_forms_without_the_electronic_search": {"HSE06": [{"eV_higher": 0.16, "net_spin_moment_mu_B": 0, "new_bonds_angstrom": {"Ga19–O76": 2.06, "Ga20–O77": 2.21}}], "r²SCAN": [{"eV_higher": 0.15, "net_spin_moment_mu_B": 0, "new_bonds_angstrom": {"Ga19–O76": 2.07, "Ga20–O77": 2.22}}]}}, {"charge": "+1", "formation_energy_eV": {"HSE06": 1.69, "HISS": 1.45, "r²SCAN": 2.71}, "in_HSE06": {"net_spin_moment_mu_B": 1, "atoms": [{"atom": "Ga19", "bonds_angstrom": {"O109": 1.801, "O65": 1.838, "O99": 1.857, "Ga20": 2.83}, "bond_angles_degrees": [90.4, 93.9, 102.9, 103.2, 127.3, 144.5], "iao_charge": 0.93, "iao_charge_in_the_clean_stack": 1.14}, {"atom": "Ga20", "bonds_angstrom": {"O107": 1.81, "O98": 1.851, "O67": 1.882, "Ga19": 2.83}, "bond_angles_degrees": [89.3, 90.6, 98.1, 107.8, 121.3, 152.5], "iao_charge": 0.98, "iao_charge_in_the_clean_stack": 1.14}, {"atom": "Ga10", "bonds_angstrom": {"O134": 1.823, "O140": 1.892, "O117": 1.916, "O126": 1.958}, "bond_angles_degrees": [84.4, 90.1, 102.1, 102.8, 119.3, 148.9], "iao_charge": 1.1, "iao_charge_in_the_clean_stack": 1.12}], "distances_across_the_defect_angstrom": {"Ga19–Ga20": 2.83, "Ga19–Ga10": 3.38, "Ga20–Ga10": 3.47}, "largest_move_of_a_host_atom_angstrom": {"within 5 Å": 0.55, "beyond": 0.11}, "hirshfeld_spins": {"Ga19": 0.3, "Ga20": 0.22, "O109": 0.06, "O134": 0.06}, "hyperfine_couplings_MHz": [{"atom": "Ga19", "isotope": "Ga-69", "isotropic": 1200.3, "principal_values": [1126.8, 1129.2, 1344.9]}, {"atom": "Ga20", "isotope": "Ga-69", "isotropic": 776.0, "principal_values": [726.5, 727.6, 873.8]}, {"atom": "O134", "isotope": "O-17", "isotropic": -45.9, "principal_values": [-67.1, -35.5, -35.1]}, {"atom": "O109", "isotope": "O-17", "isotropic": -35.6, "principal_values": [-58.4, -24.6, -24.0]}], "localised_orbitals": [{"eV": 1.41, "spin": "up", "filling": 1.0, "share_on_the_near_atoms": 0.88, "largest_shares": {"Ga19": 0.27, "Ga20": 0.19, "O109": 0.07, "O134": 0.07}}, {"eV": 3.3, "spin": "down", "filling": 0.0, "share_on_the_near_atoms": 0.85, "largest_shares": {"Ga19": 0.26, "Ga20": 0.2, "O134": 0.07, "O109": 0.06}}], "included_correction_for_periodic_images_eV": 0.04, "near_atoms_angstrom": {"Ga19": [1.59, 0.25, 0.47], "Ga20": [-0.5, -1.65, 0.37], "O134": [-1.2, -0.6, -1.65], "Ga10": [-0.96, 1.2, -1.54], "O85": [-1.23, 1.14, 1.88], "O65": [1.48, 0.47, 2.29], "O67": [-0.65, -1.61, 2.25], "O109": [2.67, -0.86, -0.44], "O117": [-0.63, 2.75, -0.47], "O99": [2.14, 1.93, -0.12], "O107": [0.62, -2.81, -0.45], "O140": [0.7, 1.46, -2.43], "O119": [-2.93, 0.78, -0.38], "O98": [-2.23, -2.17, -0.02], "Ga35": [-0.26, 0.11, 3.28], "Ga25": [-0.79, 2.87, 1.45], "Ga21": [-3.0, 0.79, 1.5], "O126": [-2.15, 2.39, -2.55]}}, "change of HSE06's formation energy in a cell of twice the area, eV": 0.01}, {"charge": "0", "formation_energy_eV": {"HSE06": 4.01, "HISS": 4.45, "r²SCAN": 4.19}, "in_HSE06": {"net_spin_moment_mu_B": 0, "atoms": [{"atom": "Ga19", "bonds_angstrom": {"O109": 1.853, "O99": 1.899, "O65": 1.924, "Ga20": 2.496}, "bond_angles_degrees": [95.6, 97.1, 97.3, 98.3, 118.3, 152.2], "iao_charge": 0.76, "iao_charge_in_the_clean_stack": 1.14}, {"atom": "Ga20", "bonds_angstrom": {"O107": 1.852, "O98": 1.893, "O67": 1.941, "Ga19": 2.496}, "bond_angles_degrees": [94.0, 95.5, 97.9, 100.9, 117.5, 152.4], "iao_charge": 0.81, "iao_charge_in_the_clean_stack": 1.14}, {"atom": "Ga10", "bonds_angstrom": {"O134": 1.819, "O140": 1.902, "O117": 1.939, "O126": 2.028, "O119": 2.266}, "iao_charge": 1.07, "iao_charge_in_the_clean_stack": 1.12}], "distances_across_the_defect_angstrom": {"Ga19–Ga20": 2.5, "Ga19–Ga10": 3.12, "Ga20–Ga10": 3.26}, "new_bonds_angstrom": {"Ga19–Ga20": 2.5}, "largest_move_of_a_host_atom_angstrom": {"within 5 Å": 0.34, "beyond": 0.05}, "localised_orbitals": [{"eV": 1.54, "spin": "both", "filling": 1.0, "share_on_the_near_atoms": 0.87, "largest_shares": {"Ga19": 0.23, "Ga20": 0.2, "O109": 0.07, "O107": 0.06}}], "included_correction_for_periodic_images_eV": -0.01, "near_atoms_angstrom": {"Ga19": [1.41, 0.23, 0.38], "Ga20": [-0.39, -1.49, 0.38], "Ga10": [-0.93, 1.14, -1.47], "O134": [-1.36, -0.56, -1.93], "O85": [-1.25, 1.18, 1.96], "O65": [1.5, 0.49, 2.29], "O109": [2.69, -0.84, -0.42], "O99": [2.12, 1.92, -0.11], "O117": [-0.63, 2.77, -0.46], "O67": [-0.65, -1.62, 2.3], "O140": [0.7, 1.46, -2.41], "O107": [0.63, -2.81, -0.43], "O98": [-2.14, -2.09, -0.03], "O119": [-2.88, 0.79, -0.38], "Ga35": [-0.23, 0.11, 3.29], "Ga25": [-0.79, 2.88, 1.45], "Ga21": [-2.98, 0.78, 1.5], "O126": [-2.14, 2.36, -2.53]}}, "change of HSE06's formation energy in a cell of twice the area, eV": 0.01}], "to_add_to_HSE06's_formation_energies_eV": {"with O from β-Ga₂O₃ that is in equilibrium with the element Ga": -3.27}, "agreement_of_the_functionals": {"formation_energies_of_one_sign": "2 of 3"}, "run_times": ["r²SCAN relaxation in our DFT code, 16 runs (248 to 249 atoms): 51 to 399 s each on 16 vCPUs (AMD EPYC, Intel Xeon, Intel Xeon 6975P-C).", "search of the defect's forms with the learned potential PET-MAD, 2 runs (248 atoms): 225 to 318 s each on 16 vCPUs (Intel Xeon).", "r²SCAN single point with a search for lower states in our DFT code, 4 runs (248 to 249 atoms): 101 to 637 s each on 16 vCPUs (AMD EPYC, Intel Xeon Platinum 8259CL).", "r²SCAN rough single points on the proposed forms in our DFT code, 4 runs (248 atoms): 64 to 143 s each on 16 vCPUs (AMD EPYC 9755, Intel Xeon 6975P-C).", "relaxations with a learned potential, and not DFT, 6 runs (248 atoms): 8 to 17 s each on one shared H100.", "HSE06 relaxation in our DFT code, 5 runs (248 to 249 atoms): 293 to 945 s each on 16 vCPUs (AMD EPYC, AMD EPYC 9755, Intel Xeon 6975P-C).", "HSE06 single point with a search for lower states in our DFT code (249 atoms): 37 s on one H200.", "HSE06 single point with a search for lower states in our DFT code, 3 runs (248 atoms): 656 to 1,571 s each on 32 vCPUs (AMD EPYC).", "HISS single point with a search for lower states in our DFT code, 4 runs (248 to 249 atoms): 51 to 87 s each on one H100.", "TASK single point with a search for lower states in our DFT code, 3 runs (248 atoms): 12 to 22 s each on one H100.", "TASK single point with a search for lower states in our DFT code (249 atoms): 143 s on 16 vCPUs (AMD EPYC).", "HSE06 single point with a search for lower states in our DFT code, 3 runs (248 atoms): 34 to 78 s each on one H100.", "r²SCAN relaxation in our DFT code (249 atoms): 11 s on one H100.", "HSE06 relaxation in our DFT code (498 atoms): 26 s on one H200.", "HSE06 relaxation in our DFT code, 3 runs (497 atoms): 36 to 72 s each on one H100."]}